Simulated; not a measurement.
{"fragment": "Ni(CO)", "formula": "NiCO", "face": "Ni₂Al₃(10-11)", "about": "Part of a network of reactions for the thermal atomic layer deposition of Ni2Al3 on itself. The slab was cut from the crystal at rev-vdW-DF2's lattice (a = 4.023, c = 4.895 Å), and is 8.5 Å thick, with its lowest 56% of atoms held and Al outermost. In rev-vdW-DF2 it had the lowest surface energy of 27 endings of 9 low-index faces that aren't polar, each in its smallest cell, at chemical potentials midway between those of the film's equilibria with its two neighbouring solids. In rev-vdW-DF2's tests of this slab with Cl, CO and an adatom, a finer k-mesh than the energies' moved an energy of adsorption by up to 0.01 eV (0.9%), a wider cell (where the site was the same) by 0.01 eV (0.9%), and more held layers by 0.04 eV (2.9%), where the percentages are of those energies' mean size.", "method": "Plane-wave PAW DFT. rev-vdW-DF2 made the structures and vibrations, from starts that learned potentials proposed, and r²SCAN+rVV10, optB88-vdW and RPBE are single points on those structures. optB88-vdW is close kin to rev-vdW-DF2, so their agreement shows little, and RPBE has no dispersion, so it binds large fragments too weakly. A star marks what is adsorbed. Each fragment is alone in its cell on a clean face, where a film that grows is crowded and rough. Energies are electronic, with no zero-point energy unless they say so. The slab is Al60Ni30, with its lowest 50 atoms held, in a cell of 1.21 nm² by 25 Å, with a dipole correction. Its k-mesh is 2×2 shifted for structures and 3×3 for energies, which are extrapolated from a Gaussian smearing of 0.2 eV. Each energy had a search for lower electronic states. rev-vdW-DF2's also tested for a magnet, and the other methods have spin only where it found one. Free molecules and solids were relaxed in rev-vdW-DF2 too, in cells and meshes of their own, and each method has one cutoff for them and the slab. Atoms count as bonded within 1.22 times the sum of their covalent radii plus 0.1 Å, and hollows of different stacking aren't told apart. Wavenumbers are with the slab held still, so by the reduced mass the stretch of a bond to one of its atoms is too low, by up to about half where that atom is much the lighter.", "search": "The learned potential PET-MAD relaxed 112 starts, which were made by docking it at random sites. It then tried 64 changes to the lowest. Another learned potential relaxed 144 more starts. DFT relaxed 5 of the proposed structures.", "known_errors": ["Against 9 binding energies of H, O and small molecules on Ru, Rh and Ir, derived from measurements, the mean absolute error was 0.33 eV (29% of the mean size) in rev-vdW-DF2, 0.49 (43%) in r²SCAN+rVV10, 0.33 (29%) in optB88-vdW and 0.29 (25%) in RPBE. In rev-vdW-DF2, all of them were too strong. RPBE's error is mostly that of NH₃ and two alkanes, which it binds too weakly or not at all. In rev-vdW-DF2, 7 differences between them of over 0.2 eV (0.61 on average) were 25% off, and 100% had the right sign. So rev-vdW-DF2 missed our pass mark (0.2 eV and 25%, with differences under 50% off and 85% right in sign). Trends between faces are barely tested. No measured case had a halogen, a precursor or a large ligand, or was on Mo or a compound.", "In all 26 whole reactions that were checked against tabulated enthalpies (of metal halides, carbonyls and RuO₄), all four methods put the way from the gaseous precursor to the film too far uphill, by a mean 1.6 to 1.9 eV a molecule (47% to 57% of the mean size). Their spread doesn't show this error, and how it's shared among the steps is unknown.", "A random 75 early fragments were searched again, about three times as hard and from another seed. In rev-vdW-DF2 that found a state over 0.1 eV lower (3% of a mean formation energy) in 6 of them, by at most 0.8 eV. The larger ones among them had had about 50 to 65 starts on PET-MAD, where later ones have 112."], "first_starts_that_became_something_else_on_PET-MAD": {"NiC* + O*": 2, "Ni* + CO*": 2}, "formation_energy_eV": {"reaction": "Ni(solid) + CH4(g) + H2O(g) → Ni(CO)* + 3 H2(g)", "rev-vdW-DF2": 0.78, "r²SCAN+rVV10": 1.12, "optB88-vdW": 0.64, "RPBE": 0.93, "range": "0.48 eV, 55% of their mean size (0.48 eV without RPBE)", "signs": "agree"}, "in_rev-vdW-DF2": {"bonded": "Ni to 4 Al and 1 Ni", "bonds_to_the_slab_Å": {"Ni1–Al(s)": [2.32, 2.32, 2.35, 2.37], "Ni1–Ni(s)": [2.54]}, "own_bonds_Å": {"Ni1–C2": 1.74, "C2–O3": 1.16}, "bader_charge_e": -1.86, "bader_charges_e": {"Ni1": -1.6, "C2": 0.85, "O3": -1.11}, "work_function_eV": {"clean": 3.87, "with_it": 4.46}, "d_band_centre_of_the_bonded_atoms_when_clean_eV": -2.16, "largest_move_of_a_slab_atom_Å": 0.22, "wavenumbers_cm-1": "30 33 155 186 203 381 398 536 1977", "poses_and_their_eV_above_it_on_the_structures_mesh": [["Ni to 4 Al and 1 Ni", 0.0], ["Ni to 4 Al and 1 Ni", 0.02], ["Ni to 4 Al", 0.06]], "structure_Å": "Ni1 0.00 0.00 1.21; C2 -0.26 -0.43 2.88; O3 -0.43 -0.72 3.99; Ni(s) -0.01 -0.01 -1.33; Al(s) 1.06 1.78 0.06; Al(s) -1.06 -1.78 0.10; Al(s) -1.68 1.21 0.15; Al(s) 1.86 -0.90 0.15"}, "run_times": ["a search for a fragment's poses with the learned potential PET-MAD (93 atoms): 447 s on 16 vCPUs (AMD EPYC).", "relaxations with a learned potential, and not DFT (93 atoms): 29 s on one shared H100.", "rev-vdW-DF2 relaxation of a slab, 6 runs (90 to 93 atoms): 31 to 438 s each on 16 vCPUs (AMD EPYC, Intel Xeon).", "rev-vdW-DF2 single point on a slab, with a search for lower electronic states, 4 runs (90 to 93 atoms): 43 to 650 s each on 16 vCPUs (AMD EPYC, Intel Xeon).", "r²SCAN+rVV10 single point on a slab, with a search for lower electronic states, 2 runs (90 to 93 atoms): 135 to 216 s each on 16 vCPUs (AMD EPYC).", "optB88-vdW single point on a slab, with a search for lower electronic states, 2 runs (90 to 93 atoms): 32 to 47 s each on 16 vCPUs (AMD EPYC).", "RPBE single point on a slab, with a search for lower electronic states, 2 runs (90 to 93 atoms): 42 to 216 s each on 16 vCPUs (AMD EPYC, Intel Xeon).", "rev-vdW-DF2 force constants of an adsorbate by finite differences in the DFT code (93 atoms): 325 s on 16 vCPUs (AMD EPYC)."]}